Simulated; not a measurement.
{"formula": "Fe2MnAl", "space_group": "P4/mmm", "property": "relaxed structure and formation energy", "method": {"name": "r²SCAN", "program": "dft", "known_error": "On magnetic metals in our tests, it missed measured formation enthalpies by 0.08 eV per atom and volumes by 2% on average. Its competing phases and elements may have used any of our builds. Put on one zero, their energies agreed within 0.13 meV per atom in nine of ten, but about one magnetic run in fifty ended in another state."}, "notes": ["A learned potential took the relaxation's first steps, and DFT finished it. No distortion of lower symmetry was looked for, except any that an order of spins or orbitals brings, so the crystal may be unstable against one.", "The hull is built from a list of measured and predicted phases of these elements, in the same method. Most of those were relaxed by a learned potential and then loosely by DFT, which in a few left the potential's cell as it was.", "In our tests the cohesive energies of 22 transition metals missed by 0.4 eV per atom on average, and a compound carries its elements' errors in proportion.", "The states at the Fermi level are averaged over about 0.1 eV.", "r²SCAN puts the magnetic metals Cr, Fe and Co too low in energy beside many of their compounds, so one that has been made can seem unstable, most of all where that element is among its competing phases. In our tests, the formation energies of CoSb, Co₂P, Zr₂Co, HfCo₂, FeGe, FeSi and Cr₃Si lay about 0.1 to 0.2 eV per atom above measured ones, but those of Pt's alloys with Cr or Fe (CrPt₃, FePt, FePt₃ and Fe₃Pt) lay about as far below.", "r²SCAN can give a metal moments that are too large, or that the real one lacks, and can choose the wrong order."], "values": {"formation_energy_eV_per_atom": -0.15, "energy_above_hull_meV_per_atom": 37, "cohesive_energy_eV_per_atom": 4.19, "band_gap_eV": 0.0, "states_at_fermi_level_per_eV_per_atom": 0.59, "unenhanced_sommerfeld_coefficient_mJ_per_K2_per_mol_of_atoms": 1.39, "density_g_per_cm3": 6.37, "volume_Å3_per_atom": 12.61, "magnetic_order": "ferromagnetic", "kind_of_order_is_decided_in_this_method": true, "net_moment_μB_per_formula_unit": 8.03, "dimensions_of_bonding": 3, "is_polar": false, "nearest_neighbours_Å": {"Fe–Fe": 2.53, "Mn–Al": 2.53}, "neighbours": {"Fe": "4 Fe at 2.53 Å, 4 Mn at 2.66 Å and 4 Al at 2.66 Å [cuboctahedron]", "Mn": "4 Al at 2.53 Å and 8 Fe at 2.66 Å [cuboctahedron]", "Al": "4 Mn at 2.53 Å and 8 Fe at 2.66 Å [cuboctahedron]"}, "shortest_distances_of_other_pairs_Å": {"Mn–Mn": 3.58, "Al–Al": 3.58}, "lowest_mixture_of_other_formulas": [{"formula": "Fe3Al", "space_group": "R-3m", "share_of_atoms": 0.667, "formation_energy_eV_per_atom": -0.188, "structure_is_from": "our own calculations"}, {"formula": "Mn3Al", "space_group": "I4/mmm", "share_of_atoms": 0.333, "formation_energy_eV_per_atom": -0.186, "structure_is_from": "our own calculations"}], "energy_above_that_mixture_meV_per_atom": 37}, "measured": ["Measured on AlFe2Mn (Fm-3m): saturation moment per atom 0.33 μB (spontaneous magnetisation).", "Measured on MnAlFe2 (Fm-3m): saturation moment per atom 0.395 μB (magnetization)."], "structure": {"cell": {"a": 3.583, "c": 3.929}, "sites": [["Fe", "2e", 0, 0.5, 0.5], ["Mn", "1a", 0, 0, 0], ["Al", "1c", 0.5, 0.5, 0]], "relaxed_in": "r²SCAN", "before_relaxation": {"source": "a calculated one from the Open Quantum Materials Database", "space_group": "P4/mmm", "cell": {"a": 3.573, "c": 3.756}, "sites": [["Fe", "2e", 0, 0.5, 0.5], ["Mn", "1a", 0, 0, 0], ["Al", "1c", 0.5, 0.5, 0]]}}, "notes_on_the_results": {"notes": ["The formation energy is relative to ferromagnetic bcc Fe, antiferromagnetic δ-Mn (lower in r²SCAN than its usual form) and fcc Al.", "Another structure of this formula, one from the Materials Project in space group F-43m, lies 23 meV per atom below the crystal. That structure has a formation energy of −0.173 eV per atom and 12.6 Å³ per atom, and is listed with 4 atoms in its primitive cell. On its own mesh of k-points, that structure's gap is zero in r²SCAN.", "Another structure of this formula, one from the Materials Project in space group I4/mmm, lies 48 meV per atom above the crystal."]}, "run_times": {"relaxation_and_ground_state": ["The learned potential PET-OMat, first guess at the structure, which DFT may not use (4 atoms): 8 s on 4 vCPUs (AMD EPYC).", "r²SCAN single point, 9 runs (spin-polarised): from 6 s (4 atoms, 192 k-points) to 21 s (8 atoms, 432 k-points, light settings) on 4 vCPUs (AMD EPYC), summing to 2.2 min.", "r²SCAN single point, 2 runs (8 atoms, spin-polarised): 8 s (432 k-points, light settings) and 14 s (2,028 k-points) on 16 vCPUs (AMD EPYC).", "r²SCAN relaxation (4 atoms, 768 k-points, spin-polarised, 7 steps): 16 s on 4 vCPUs (AMD EPYC).", "r²SCAN relaxation, 4 runs (spin-polarised): from 5 s (4 atoms, 720 k-points, 4 steps) to 13 s (4 atoms, 720 k-points, 8 steps) on 16 vCPUs (AMD EPYC), summing to 41 s.", "r²SCAN single point with band energies (4 atoms, 4,056 k-points, bands at 370 k-points, spin-polarised): 11 s on 16 vCPUs (AMD EPYC).", "Together these used 30 vCPU-minutes."]}}